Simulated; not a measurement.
{"formula": "Sn4GeTe5", "space_group": "I4", "property": "spin–orbit splittings at the band edges", "method": {"name": "r²SCAN with spin–orbit coupling", "program": "dft", "known_error": "In our tests on 11 semiconductors with no atom heavier than tellurium, r²SCAN's split-off energies were typically 5% under the measured ones (in Carrier and Wei, arXiv:cond-mat/0403409), while its gaps are usually too narrow, and its spin splittings have had only one test against measurement (Sakano et al., arXiv:1205.3005)."}, "notes": ["The bands, and so the gap, were made self-consistent with spin–orbit coupling, with no atom moved.", "Coordinates of k are in the reciprocal axes of the conventional cell.", "The remaining notes are on the crystal's structure and ground state.", "The ground state's two gaps alone don't show whether spin–orbit coupling has inverted the bands.", "With spin–orbit coupling a gap in r²SCAN+rVV10 is usually too narrow, unless the bands are inverted, so it needn't be nearer the real one than the gap without."], "caution": "Some of these results are doubtful; see the notes after them.", "structure": {"cell": {"a": 9.896, "c": 6.312}, "sites": [["Sn", "8c", 0.0972, 0.3013, 0], ["Ge", "2a", 0, 0, 0.4776], ["Te", "2a", 0, 0, 0.0379], ["Te", "8c", 0.0982, 0.2906, 0.5213]], "relaxed_in": "r²SCAN+rVV10", "starting_structure": "a calculated one from the Alexandria database"}, "values": {"r²SCAN_gap_without_the_coupling_eV": 0.48, "r²SCAN_gap_with_the_coupling_eV": 0.25, "valence_top_at": "near k = (0.02, 0.51, 0.46)", "conduction_bottom_at": "near k = (0.51, 0, 0.45)", "valence_spin_splitting_meV": 130, "valence_spin_splitting_coefficient_α_eV_Å": 3.1, "conduction_spin_splitting_meV": 320, "conduction_spin_splitting_coefficient_α_eV_Å": 5.8}, "ground_state": {"method": "r²SCAN+rVV10", "program": "dft", "energy_above_hull_meV_per_atom": 15, "magnetic_order": "none"}, "notes_on_the_results": {"notes": ["In so narrow a gap the coupling may have inverted the bands, which this calculation doesn't check.", "Without the coupling, neither edge is a threefold level that lies clear of the other bands, so no split-off energy is given.", "Spins at the valence edge: the band's two branches lie 131 meV apart. The edge lies 0.046 Å⁻¹ from the zone-boundary point k = (0.5, 0, 0.5), where time reversal makes them meet, and 44 meV higher than the band there. Near that point they part by 2αk, with a linear coefficient α of 3.08 eV Å roughly along [2 1 0], 2.24 roughly along [1 −1 3], and next to nothing at right angles to both. The edge's offset is partly in a direction with less splitting, and parts the levels only as 0.025 Å⁻¹ would at the largest α. The spins circle round the point at right angles to k, in Rashba's pattern. Their component along any one axis makes up at most 66% of their squared length, with each direction of k weighted by its splitting squared. The points that are equivalent to it, or nearly, have other axes, and over them all the share is 61%. Rashba's pattern makes up 97% of the spins' squared length, with the same weights.", "Spins at the conduction edge: the next level's spin isn't opposed to the edge's. The edge and the nearest level with an opposed spin lie 321 meV apart. The edge lies 0.052 Å⁻¹ from the zone-boundary point k = (0.5, 0, 0.5), where time reversal makes them meet, and 97 meV lower than the band there. Near that point they part by 2αk, with a linear coefficient α of 5.76 eV Å roughly along [2 1 0], 2.95 roughly along [1 −1 3], and next to nothing at right angles to both. The edge's offset is partly in a direction with less splitting, and parts the levels only as 0.024 Å⁻¹ would at the largest α. The spins keep mostly to one axis, roughly along [1 −1 3]. Their component along it makes up 100% of their squared length, with each direction of k weighted by its splitting squared. The points that are equivalent to it, or nearly, have other axes, and over them all the share is 72%. Rashba's pattern makes up 47% of the spins' squared length, with the same weights.", "The remaining notes are on the crystal's structure and ground state.", "In r²SCAN+rVV10, a gap as narrow as this crystal's is often half the real one, or less."]}, "run_times": {"this_property": ["r²SCAN single point, 2 runs (10 atoms): 8 s (32 k-points) and 20 s (160 k-points) on 4 vCPUs (AMD EPYC).", "r²SCAN single point with band energies (10 atoms, 96 k-points, bands at 63 k-points): 12 s on 16 vCPUs (AMD EPYC).", "r²SCAN single point with band energies, 4 runs (10 atoms, 96 k-points): from 17 s (bands at 8 k-points) to 30 s (bands at 42 k-points) on 4 vCPUs (AMD EPYC), summing to 88 s.", "r²SCAN+SOC single point with band energies (10 atoms, 45 k-points, with a search for the band edges over many further k-points): 67 s on 16 vCPUs (AMD EPYC).", "Together these used 29 vCPU-minutes."]}}